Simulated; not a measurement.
{"formula": "Li6CuF8", "space_group": "I4/mmm", "property": "band gap", "method": {"name": "HSE06, without phonons or spin–orbit coupling", "program": "dft", "known_error": "In our tests on 44 magnetic insulators of 3d metals, HSE06 missed the measured gap, mostly an edge of absorption, by 0.7 eV on average, and was usually too wide."}, "notes": ["The least direct gap is taken within one spin.", "Excitations within a partly filled d shell can absorb light far below this gap.", "Coordinates of k are in the reciprocal axes of the conventional cell.", "The remaining notes are on the crystal's structure and ground state.", "r²SCAN can choose the wrong magnetic order, or give one to a crystal that really has none."], "caution": "The crystal's structure or ground state is in some doubt; see the notes after the results.", "values": {"band_gap_eV": 4.25, "gap_type": "indirect", "valence_top_at": "Γ", "conduction_bottom_at": "zone-boundary point k = (0.5, 0.5, 0.5)", "least_direct_gap_eV": 4.36, "least_direct_gap_at": "zone-boundary point k = (0.5, 0.5, 0.5)", "sizes_of_the_largest_moments_within_atomic_spheres_μB": {"Cu": 0.82}}, "structure": {"cell": {"a": 5.67, "c": 8.414}, "sites": [["Li", "4c", 0, 0.5, 0], ["Li", "8f", 0.25, 0.25, 0.25], ["Cu", "2a", 0, 0, 0], ["F", "4d", 0, 0.5, 0.25], ["F", "4e", 0, 0, 0.2539], ["F", "8h", 0.2384, 0.2384, 0]], "relaxed_in": "r²SCAN", "starting_structure": "a calculated one from the Materials Project"}, "ground_state": {"method": "r²SCAN", "program": "dft", "energy_above_hull_meV_per_atom": 43, "band_gap_eV": 0.95, "magnetic_order": "ferromagnetic", "kind_of_order_is_decided_in_this_method": false}, "notes_on_the_results": {"notes": ["Both edges belong to the minority spin.", "The remaining notes are on the crystal's structure and ground state.", "The crystal's relaxation began in space group Fm-3m with 15 atoms in the primitive cell, and didn't keep that symmetry.", "The magnetic order is undecided, since the lowest states are too close to rank with confidence.", "The gap depends on the order: in r²SCAN and on the same k-points, another state, with opposed spins and no net moment, has a gap that is 0.07 eV wider."]}, "run_times": {"this_property": ["HSE06 single point with band energies (15 atoms, 75 k-points, bands at 4 k-points, spin-polarised): 23 s on 16 vCPUs (Intel Xeon)."]}}